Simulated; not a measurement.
{"formula": "Al2AmTe4", "space_group": "P4/nbm", "property": "Bader charges", "method": {"name": "r²SCAN+rVV10, with Bader's analysis of the density", "program": "our DFT code", "known_error": "In our tests on over 100 crystals, our DFT code's and VASP's mean charges of an element differed by 0.01 e in the median, and by about 0.3 e at most, in perchlorates, where our DFT code's match a calculation with all the electrons."}, "notes": ["A Bader charge is not an oxidation state: in a salt it's usually smaller, and in an alloy it also counts how the atoms share the space.", "Our own script averages the atoms' charges, and gives any maximum of the density on a bond between two like atoms of a non-metal or metalloid to those atoms.", "The values leave out spin–orbit coupling.", "The remaining notes are on the crystal's structure and ground state.", "Nearly all the compounds of Am from which the hull is built are copies of like elements' compounds, so a missing competing phase is likelier than usual.", "A partly filled 5f shell has several states in r²SCAN, and a calculation can end in one that is up to 0.1 eV per atom above the lowest, with another gap and another ranking of the magnetic orders. In our tests against measurement, r²SCAN bound trivalent americium too weakly, by about 0.8 eV for each Am atom, and tetravalent by 0.4. So it can make americium divalent where it really isn't.", "The ground state's moments on americium are the spins alone, without the orbital moments that spin–orbit coupling brings. In trivalent americium, the usual kind, the orbital moment cancels the spin, so americium may really have no moment.", "With spin–orbit coupling a gap in r²SCAN+rVV10 is usually too narrow, so it needn't be nearer the real one than the gap without.", "r²SCAN+rVV10 can choose the wrong magnetic order, or give one to a crystal that really has none."], "caution": "The crystal's structure or ground state is in some doubt; see the notes after the results.", "values": {"mean_charges_e": {"Al": 1.99, "Am": 1.36, "Te": -1.33}, "mean_basin_volumes_Å3": {"Al": 8.0, "Am": 26.0, "Te": 44.4}}, "structure": {"origin_choice": 2, "cell": {"a": 8.125, "c": 6.72}, "sites": [["Al", "2c", 0.75, 0.25, 0], ["Al", "2d", 0.75, 0.25, 0.5], ["Am", "2a", 0.25, 0.25, 0], ["Te", "8m", 0.0735, 0.9265, 0.2486]], "relaxed_in": "r²SCAN+rVV10", "starting_structure": "a guess, made by putting other elements into another crystal's structure, with its cell estimated from like compounds, by learned potentials and a fit to DFT's volumes"}, "ground_state": {"method": "r²SCAN+rVV10", "program": "our DFT code", "energy_above_hull_meV_per_atom": 0, "magnetic_order": "ferromagnetic", "kind_of_order_is_decided_in_this_method": false}, "notes_on_the_results": {"notes": ["The remaining notes are on the crystal's structure and ground state.", "The magnetic order is undecided, since the lowest states are too close to rank with confidence.", "The gap depends on the order: in r²SCAN+rVV10 and on the same k-points, another state, with opposed spins and no net moment, has a gap that is 0.16 eV wider.", "In r²SCAN+rVV10, a gap as narrow as this crystal's is often half the real one, or less."]}, "run_times": {"this_property": ["Our DFT code, r²SCAN+rVV10 single point with Bader charges (14 atoms, 128 k-points, spin-polarised): 54 s on 16 vCPUs (Intel Xeon)."]}}